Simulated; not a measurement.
{"formula": "Al2O3", "space_group": "Pbca", "property": "band gap", "method": {"name": "HSE06, without phonons or spin–orbit coupling, but for the values that name the coupling", "program": "dft"}, "values": {"band_gap_eV": 7.67, "gap_type": "direct", "valence_top_at": "Γ", "conduction_bottom_at": "Γ", "least_direct_gap_eV": 7.67, "band_gap_with_spin_orbit_eV": 7.66}, "measured": ["Measured on Al2O3 (α (sapphire), R-3c): band gap 8.8 eV.", "Measured on Al2O3 (α, R-3c): band gap 8.8 eV (300 K).", "Measured on Al2O3 (phase not stated): band gap 8.7 eV (approximate value).", "Measured on Al2O3 (hR10, R-3c): band gap 8.7 eV (ceramic, >99% purity).", "Measured on Al2O3 (α, R-3c): band gap 8.8 eV (direct)."], "structure": {"cell": {"a": 4.782, "b": 5.042, "c": 13.955}, "sites": [["Al", "8c", 0.0003, 0.1834, 0.0731], ["Al", "8c", 0.0024, 0.2455, 0.3216], ["O", "8c", 0.1433, 0.1165, 0.2033], ["O", "8c", 0.1532, 0.6649, 0.5498], ["O", "8c", 0.1976, 0.5385, 0.8766]], "relaxed_in": "r²SCAN", "starting_structure": "a calculated one from the Materials Project"}, "ground_state": {"method": "r²SCAN", "program": "dft", "energy_above_hull_meV_per_atom": 52, "band_gap_eV": 6.71, "magnetic_order": "none"}, "notes_on_the_results": {"notes": ["The gap with spin–orbit coupling is HSE06's, less the 0.01 eV that the coupling takes from the gap in r²SCAN on this structure.", "The remaining notes are on the crystal's structure and ground state.", "The crystal lies 52 meV per atom above another structure of this formula, a measured one (COD 2300448) in space group R-3c."], "on_the_method": {"known_error": "In our tests on 19 crystals other than halides to which it gave over 6 eV, HSE06 missed the measured gap, mostly an edge of absorption, by 0.65 eV on average, and was usually too narrow."}}, "run_times": {"this_property": ["HSE06 single point with band energies (40 atoms, 18 k-points, bands at 6 k-points): 27 s on 16 vCPUs (Intel Xeon).", "r²SCAN+SOC single point with band energies (40 atoms, 32 k-points, with a search for the band edges over many further k-points): 27 s on 16 vCPUs (Intel Xeon).", "Together these used 14 vCPU-minutes.", "Of these, the runs added for a study of the band edges with spin–orbit coupling (methods run: r²SCAN+SOC) used 7.2 vCPU-minutes.", "A calculation may also rest on runs that weren't added for it."]}}